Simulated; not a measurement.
{"formula": "Ni3GeS4", "space_group": "C2", "property": "surface energy and band edges", "of": {"face": "(1 0 0)", "terminations": ["NiGe, with S at 1.23 Å beneath it as cut", "S, with S at 0.21 Å and 2 Ni at 1.39 Å beneath it as cut"]}, "method": {"name": "r²SCAN on a slab, with HSE06 for the band edges that are marked so", "program": "dft", "known_error": "Magnets with a gap are untested, and on ten faces of other crystals ionisation energies were on average 0.8 eV too low in r²SCAN and 0.4 eV off in HSE06, and up to 1.7 and 1.1 too low."}, "notes": ["The slab was started in the crystal's magnetic order, and no other was tried at the face.", "The band edges given are the crystal's own.", "Broken Ge–S bonds may be left dangling, and a face that rebonds can have a far lower energy and other band edges.", "The surface stress is rough: in our test on one face of a metal, it went from 0.8 to 1.9 N/m with the mesh and the thickness.", "The moments are sizes, for each element's outermost atoms, however deep those lie. Each is within a sphere whose radius is about 0.4 of its atom's shortest bond, so a change in that bond at the face changes the value by that alone.", "The slab's two sides differ, so its energy and stress are their means, and any pair of numbers is in the order of the terminations.", "The slab's atoms weren't shaken in DFT, so any distortion that orders the orbitals at the face may have been missed. In our tests with a U on six faces whose ions have a choice of orbitals, shaking lowered two surface energies, by 12 and 23%.", "The slab is bare and stoichiometric. A learned potential (PET-OMat) chose its cut and starting positions, from which r²SCAN relaxed it, with its middle held. A reconstruction may have been missed.", "The remaining notes are on the crystal's structure and ground state.", "r²SCAN's large moments can open a gap in a chalcogenide or pnictide of Fe, Co or Ni that is really a metal, as FeSe is, though a real gap may also be over twice as wide.", "r²SCAN can choose the wrong magnetic order, or give one to a crystal that really has none."], "caution": "Some of these results are doubtful; see the notes after them.", "values": {"mean_surface_energy_J_per_m2": 0.78, "ionisation_energy_eV": [4.61, 5.59], "electron_affinity_eV": [4.48, 5.46], "ionisation_energy_hse06_eV": [5.11, 6.06], "electron_affinity_hse06_eV": [4.08, 5.02], "work_function_eV": [4.49, 5.47], "mean_tensile_surface_stress_averaged_over_directions_N_per_m": -0.1, "outer_atoms_move_out_from_slab_middle_A": [{"Ni": -1.38, "Ge": -0.01}, {"S": -0.21}], "moment_within_spheres_of_topmost_atoms_μB": [{"Ni": 0.02}, {"Ni": 1.03}], "their_moment_within_spheres_in_the_crystal_μB": [{"Ni": 1.03}, {"Ni": 0.93}]}, "structure": {"cell": {"a": 11.519, "b": 5.032, "c": 5.165, "beta": 114.03}, "sites": [["Ni", "2a", 0, 0, 0], ["Ni", "4c", 0.2476, 0.4577, 0.2177], ["Ge", "2b", 0, 0.4581, 0.5], ["S", "4c", 0.1174, 0.7131, 0.8791], ["S", "4c", 0.1372, 0.2006, 0.3948]], "relaxed_in": "r²SCAN", "starting_structure": "a calculated one from the Open Quantum Materials Database", "slab": {"atoms": 64, "thickness_A": 21.0, "surface_cell": {"a": 5.03, "b": 10.33, "gamma": 90.0}}}, "ground_state": {"method": "r²SCAN", "program": "dft", "energy_above_hull_meV_per_atom": 54, "magnetic_order": "antiferromagnetic"}, "notes_on_the_results": {"notes": ["Relaxing forms new S–S bonds of 2.13 Å.", "It moves Ni atoms by up to 1.8 Å, so the values are of a face that has rearranged, and may no longer end as it was cut.", "The slab has no gap. That may be because its faces have states of their own or charge passes between them, but also because its d or f electrons have filled other orbitals than in the crystal, so all its values are doubtful.", "HSE06 was run on a mesh that is coarse for a slab with no gap, so its band edges are less sure.", "The surface stress isn't converged with thickness: a thinner slab gives 0.3 N/m.", "The cut breaks 7.7 Ge–S (2.27 Å) and 7.7 Ni–S (2.23 to 2.25 Å) bonds per nm², for the two new faces together.", "Another cut of this face, which the learned potential puts about as low or lower, wasn't calculated to the end or failed a check.", "The remaining notes are on the crystal's structure and ground state.", "The crystal's relaxation began in space group I-42m with 8 atoms in the primitive cell, and didn't keep that symmetry.", "Against the structure on which the magnetic orders were first compared, the lowest one's relaxation strains the crystal by up to 2.9% and shifts atoms by up to 0.19 Å."]}, "run_times": {"this_property": ["The learned potential PET-OMat, first guess at the structure, which DFT may not use (16 atoms): 10 s on 4 vCPUs (AMD EPYC).", "The learned potential PET-OMat, screening and relaxations of candidate slabs, 3 runs (at most 96 atoms): from 1.7 min (1 face) to 7.0 min (15 faces) on 16 vCPUs (AMD EPYC), summing to 10 min.", "r²SCAN single point, 22 runs (spin-polarised): from 11 s (16 atoms, 120 k-points) to 25 min (96 atoms, 54 k-points, cell with vacuum) on 16 vCPUs, summing to 2.4 h.", "r²SCAN relaxation in a fixed cell, 13 runs (spin-polarised, cell with vacuum): from 78 s (48 atoms, 32 k-points, 2 steps) to 20 min (96 atoms, 18 k-points, 14 steps) on 16 vCPUs, summing to 93 min.", "HSE06 single point with band energies (16 atoms, 30 k-points, bands at 7 k-points, spin-polarised): 38 s on 16 vCPUs (AMD EPYC).", "r²SCAN single point with band energies (16 atoms, 30 k-points, bands at 1 k-point, spin-polarised): 28 s on 4 vCPUs (Intel Xeon).", "r²SCAN single point with band energies (16 atoms, 81 k-points, bands at 1 k-point, spin-polarised): 13 s on 16 vCPUs (Intel Xeon).", "HSE06 single point (64 atoms, 8 k-points, spin-polarised, cell with vacuum): 26 min on 32 vCPUs (Intel Xeon).", "HSE06 single point (48 atoms, 8 k-points, spin-polarised, cell with vacuum): 23 min on 16 vCPUs (Intel Xeon).", "Together these used 87 vCPU-hours.", "These runs were for 5 cuts of its faces together."]}}